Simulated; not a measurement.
{"fragment": "MeCp", "formula": "C6H7", "abbreviations": {"MeCp": "methylcyclopentadienyl, C6H7"}, "face": "Pt(111)", "about": "Part of a network of reactions for the thermal atomic layer deposition of Pt on itself. The slab was cut from the crystal at rev-vdW-DF2's lattice (a = 3.954 Å), and is 6.8 Å thick, with its lowest 50% of atoms held. In rev-vdW-DF2's tests of this slab with Cl, CO and an adatom, a finer k-mesh than the energies' moved an energy of adsorption by up to 0.02 eV (1.5%), a wider cell (where the site was the same) by 0.03 eV (1.7%), and more held layers by 0.04 eV (2.7%), where the percentages are of those energies' mean size.", "method": "Plane-wave PAW DFT. rev-vdW-DF2 made the structures and vibrations, from starts that learned potentials proposed, and r²SCAN+rVV10, optB88-vdW and RPBE are single points on those structures. optB88-vdW is close kin to rev-vdW-DF2, so their agreement shows little, and RPBE has no dispersion, so it binds large fragments too weakly. A star marks what is adsorbed. Each fragment is alone in its cell on a clean face, where a film that grows is crowded and rough. Energies are electronic, with no zero-point energy unless they say so. The slab is Pt76, with its lowest 38 atoms held, in a cell of 1.29 nm² by 25 Å, with a dipole correction. Its k-mesh is 2×2 shifted for structures and 3×3 shifted for energies, which are extrapolated from a Gaussian smearing of 0.2 eV. Each energy had a search for lower electronic states. rev-vdW-DF2's also tested for a magnet, and the other methods have spin only where it found one. Free molecules and solids were relaxed in rev-vdW-DF2 too, in cells and meshes of their own, and each method has one cutoff for them and the slab. Atoms count as bonded within 1.22 times the sum of their covalent radii plus 0.1 Å, and hollows of different stacking aren't told apart. Wavenumbers are with the slab held still, so by the reduced mass the stretch of a bond to one of its atoms is too low, by up to about half where that atom is much the lighter.", "search": "The learned potential PET-MAD relaxed 112 starts, which were made by docking it at random sites. It then tried 96 changes to the lowest. Another learned potential relaxed 144 more starts. DFT relaxed 5 of the proposed structures.", "known_errors": ["Against 9 binding energies of H, O and small molecules on Ru, Rh and Ir, derived from measurements, the mean absolute error was 0.33 eV (29% of the mean size) in rev-vdW-DF2, 0.49 (43%) in r²SCAN+rVV10, 0.33 (29%) in optB88-vdW and 0.29 (25%) in RPBE. In rev-vdW-DF2, all of them were too strong. RPBE's error is mostly that of NH₃ and two alkanes, which it binds too weakly or not at all. In rev-vdW-DF2, 7 differences between them of over 0.2 eV (0.61 on average) were 25% off, and 100% had the right sign. So rev-vdW-DF2 missed our pass mark (0.2 eV and 25%, with differences under 50% off and 85% right in sign). Trends between faces are barely tested. No measured case had a halogen, a precursor or a large ligand, or was on Mo or a compound.", "A random 75 early fragments were searched again, about three times as hard and from another seed. In rev-vdW-DF2 that found a state over 0.1 eV lower (3% of a mean formation energy) in 6 of them, by at most 0.8 eV. The larger ones among them had had about 50 to 65 starts on PET-MAD, where later ones have 112."], "first_starts_that_became_something_else_on_PET-MAD": {"cyclo[C(CH3)CCHCHCH]* + H*": 7, "cyclo[C(CH3)CHCCHCH]* + H*": 6}, "formation_energy_eV": {"reaction": "6 CH4(g) → (MeCp)* + 8.5 H2(g)", "rev-vdW-DF2": 4.35, "r²SCAN+rVV10": 4.74, "optB88-vdW": 4.47, "RPBE": 6.71, "range": "2.36 eV, 47% of their mean size (0.39 eV without RPBE)", "signs": "agree"}, "in_rev-vdW-DF2": {"bonded": "C to 1 Pt (×5)", "bonds_to_the_slab_Å": {"C5–Pt(s)": [2.21], "C6–Pt(s)": [2.2], "C8–Pt(s)": [2.1], "C10–Pt(s)": [2.2], "C12–Pt(s)": [2.19]}, "own_bonds_Å": {"C1–C5": 1.5, "C5–C6": 1.44, "C6–C8": 1.49, "C8–C10": 1.49, "C5–C12": 1.49, "C10–C12": 1.44}, "bader_charge_e": 0.19, "bader_charges_e": {"C1": 0.03, "C5": -0.03, "C6": -0.06, "C8": -0.04, "C10": -0.06, "C12": -0.06}, "work_function_eV": {"clean": 5.95, "with_it": 4.8}, "d_band_centre_of_the_bonded_atoms_when_clean_eV": -2.18, "largest_move_of_a_slab_atom_Å": 0.21, "wavenumbers_cm-1": "96 129 154 203 214 304 323 383 400 570 611 628 761 817 829 854 891 908 925 938 980 1002 1034 1144 1199 1252 1270 1324 1355 1387 1419 1427 2914 2985 3020 3025 3084 3085 3096", "structure_Å": "C1 0.00 0.00 3.02; H2 1.04 -0.33 2.92; H3 -0.65 -0.82 2.68; H4 -0.21 0.18 4.09; C5 -0.26 1.27 2.26; C6 0.68 2.36 2.15; H7 1.70 2.31 2.53; C8 -0.06 3.66 2.05; H9 0.30 4.50 2.66; C10 -1.50 3.29 2.14; H11 -2.25 3.99 2.51; C12 -1.63 1.86 2.21; H13 -2.48 1.34 2.63; Pt(s) 0.53 1.37 0.19; Pt(s) 0.20 4.24 0.05; Pt(s) -2.10 2.51 0.17"}, "run_times": ["a search for a fragment's poses with the learned potential PET-MAD (89 atoms): 804 s on 16 vCPUs (Intel Xeon).", "relaxations with a learned potential, and not DFT (89 atoms): 22 s on one shared H100.", "rev-vdW-DF2 relaxation of a slab, 6 runs (76 to 89 atoms): 85 to 402 s each on 16 vCPUs (AMD EPYC, Intel Xeon).", "rev-vdW-DF2 single point on a slab, with a search for lower electronic states, 3 runs (76 to 89 atoms): 26 to 1,962 s each on 16 vCPUs (AMD EPYC, Intel Xeon).", "r²SCAN+rVV10 single point on a slab, with a search for lower electronic states, 2 runs (76 to 89 atoms): 201 to 779 s each on 16 vCPUs (AMD EPYC, Intel Xeon).", "optB88-vdW single point on a slab, with a search for lower electronic states, 2 runs (76 to 89 atoms): 106 to 126 s each on 16 vCPUs (AMD EPYC, Intel Xeon).", "RPBE single point on a slab, with a search for lower electronic states, 2 runs (76 to 89 atoms): 56 to 88 s each on 16 vCPUs (AMD EPYC, Intel Xeon).", "rev-vdW-DF2 force constants of an adsorbate by finite differences in the DFT code, 3 runs (89 atoms): 420 to 1,983 s each on 16 vCPUs (AMD EPYC, Intel Xeon)."]}